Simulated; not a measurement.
{"formula": "RbUBS4", "space_group": "P2_1/m", "property": "band gap", "method": {"name": "HSE06, without phonons or spin–orbit coupling", "program": "dft", "known_error": "We have no test on such magnets, and in our tests on four magnetic dioxides of actinides HSE06 missed the measured gap by 0.3 eV on average."}, "notes": ["Spin–orbit coupling, which is left out, splits a partly filled f shell, and may change this gap markedly.", "Coordinates of k are in the reciprocal axes of the conventional cell.", "The remaining notes are on the crystal's structure and ground state.", "A partly filled 5f shell has several states in r²SCAN, and a calculation can end in one that is up to 0.1 eV per atom above the lowest, with another gap and another ranking of the magnetic orders.", "The ground state's moments on uranium are the spins alone, without the orbital moments that spin–orbit coupling brings. The real moments on uranium, and their order, may be quite different, or they may vanish.", "r²SCAN puts the filled 5f levels of uranium too high and the empty ones too low, so the real gap may be much wider than r²SCAN's.", "r²SCAN can choose the wrong magnetic order, or give one to a crystal that really has none."], "caution": "The crystal's structure or ground state is in some doubt; see the notes after the results.", "structure": {"cell": {"a": 6.056, "b": 6.359, "c": 9.057, "beta": 109.59}, "sites": [["Rb", "2e", 0.2106, 0.25, 0.4371], ["U", "2e", 0.6901, 0.25, 0.948], ["B", "2e", 0.1287, 0.25, 0.83], ["S", "2e", 0.1624, 0.25, 0.0534], ["S", "2e", 0.8072, 0.25, 0.6902], ["S", "4f", 0.2944, 0.0067, 0.7928]], "relaxed_in": "r²SCAN", "starting_structure": "a calculated one from the Alexandria database"}, "values": {"band_gap_eV": 2.08, "gap_type": "direct", "valence_top_at": "Γ", "conduction_bottom_at": "Γ", "least_direct_gap_eV": 2.08, "band_gap_with_spin_orbit_eV": null}, "ground_state": {"method": "r²SCAN", "program": "dft", "energy_above_hull_meV_per_atom": 0, "band_gap_eV": 0.66, "band_gap_with_spin_orbit_eV": 0.57, "magnetic_order": "ferromagnetic", "kind_of_order_is_decided_in_this_method": false}, "notes_on_the_results": {"notes": ["Both edges belong to the majority spin.", "The conduction bands are as low at the zone-boundary point k = (0, 0, 0.5), to within 0.01 eV.", "HSE06 with spin–orbit coupling isn't set up here for magnets. The change that the coupling makes in r²SCAN would leave a gap of 1.98 eV, but what it does to this partly filled shell there needn't hold in HSE06.", "The remaining notes are on the crystal's structure and ground state.", "The magnetic order is undecided, since the lowest states are too close to rank with confidence."]}, "run_times": {"this_property": ["HSE06 single point with band energies, 2 runs (14 atoms, 24 k-points, bands at 5 k-points, spin-polarised): 3.8 to 6.6 min each on 16 vCPUs (Intel Xeon).", "PBEsol+U single point, 2 runs (14 atoms, 12 k-points, spin-polarised): 11 to 21 s each on 4 vCPUs (Intel Xeon).", "PBEsol+U search for the lowest filling of the orbitals (14 atoms, 12 k-points, spin-polarised, light settings): 63 s on 4 vCPUs (Intel Xeon).", "Together these used 2.9 vCPU-hours."]}}